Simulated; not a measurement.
{"formula": "Mg2GeO4", "space_group": "Imma", "property": "point defect", "of": {"defect": "O vacancy", "site": ["O", "8i", 0.2221, 0.25, 0.0007]}, "method": {"name": "r²SCAN supercell at one k-point, searched from several starting structures in PBEsol, corrected for its size, and set against HSE06's band edges", "program": "VASP 6.6.1, with our DFT code for the band edges and the permittivity, and pydefect 0.10.1 for the correction", "known_error": "Seven anion vacancies' levels were 0.6 eV from measured ones on average; formation energies were 0.5 eV off for Schottky and Frenkel pairs, nearly all in halides, and a like calculation of neutral oxygen vacancies was 0.8 eV off."}, "notes": ["The remaining notes are on the crystal's structure and ground state.", "The gap in r²SCAN is typically 20 to 30% too narrow, by our tests."], "caution": "Some of these results are doubtful; see the notes after them.", "values": {"host_band_gap_eV": 4.93, "stable_charges": [2, 1, 0], "transition_levels": [{"charges": "+2/+1", "above_valence_band_eV": 3.08, "below_conduction_band_eV": 1.85}, {"charges": "+1/0", "above_valence_band_eV": 3.18, "below_conduction_band_eV": 1.75}], "formation_energy_with_fermi_level_at_valence_band_top_eV": {"+2": -3.3, "+1": -0.22, "0": 2.96, "-1": 7.93, "-2": 13.18}, "formation_energy_with_fermi_level_in_mid_gap_eV": 1.63, "growth_for_these_energies": {"favours_the_defect": "most", "chemical_potentials_from_elements_at_0_K_eV": {"O": -2.83}, "in_equilibrium_with": ["the phases into which the crystal would decompose, in its place", "elemental Ge", "solid MgGeO₃ from the Materials Project", "solid Mg₁₄Ge₅O₂₄ from the Materials Project"]}, "opposite_growth": {"chemical_potentials_from_elements_at_0_K_eV": {"O": -1.1}, "in_equilibrium_with": ["the phases into which the crystal would decompose, in its place", "O₂ gas at 1000 K and 1 bar"], "adds_to_formation_energy_eV": 1.73}, "unpaired_electrons": {"+2": 0, "+1": 1, "0": 0}, "capture_of_a_carrier": {"charge_before": 1, "captures": "hole", "zero_phonon_line_eV": 3.08, "relaxation_energy_eV": 1.39, "mean_phonon_energy_meV": 58, "huang_rhys_factor": 24.1, "classical_barrier_to_nonradiative_capture_eV": 0.51, "emission_peak_if_radiative_eV": 1.68, "emission_width_at_300_K_eV": 0.74}}, "structure": {"cell": {"a": 5.891, "b": 5.871, "c": 8.355}, "sites": [["Mg", "4c", 0.25, 0.25, 0.25], ["Mg", "4e", 0, 0.25, 0.6396], ["Ge", "4a", 0, 0, 0], ["O", "8h", 0, 0.0141, 0.2208], ["O", "8i", 0.2221, 0.25, 0.0007]], "relaxed_in": "r²SCAN", "starting_structure": "a guess, made by putting other elements into another crystal's structure, and relaxing or resizing it with learned potentials"}, "ground_state": {"method": "r²SCAN", "program": "our DFT code", "energy_above_hull_meV_per_atom": 52, "magnetic_order": "none"}, "notes_on_the_results": {"notes": ["Charges from +2 to −2 were calculated, in a supercell of 84 atoms whose images lie 10.2 Å apart. There, at one mean-value k-point, away from Γ, VASP relaxed 13 defect structures with PBEsol, and then, with r²SCAN, the best at each charge that the defect held. A relaxation stops, often at its first step in the second functional, once it is predicted to gain under 4 meV more in the first or 8 meV in the second, and that gain is counted. One that runs out of steps may have up to 50 meV left. The size correction (after Kumagai and Oba) uses a static permittivity of 7.1 to 12.8 by axis. Of two sites it is on the one that is lowest at a charge of +2, by 0.09 eV in PBEsol. Its other charges were started only there, and on another site its levels may differ.", "Aligned by the mean electrostatic potential, HSE06's valence-band top lies 0.87 eV below r²SCAN's, and its conduction-band bottom 0.27 eV above r²SCAN's, whose gap is 3.78 eV with the supercell's settings. Unless it is said below, a deep level stays put while those edges move, so its depth changes by that edge's shift.", "No negative state was found to be stable in the gap (though the crossing (0/−1) lies only 0.04 eV inside the conduction band).", "At a charge of +2, its 2 nearest Ge (at first 1.97 Å away) move about 0.25 Å outwards, and its 2 nearest Mg (at first 2.01 to 2.09 Å away) move by 0.2 to 0.9 Å outwards. At a charge of +1, with one unpaired electron and 67% of the atoms' spin on two Ge and three O, its 2 nearest Ge (at first 1.97 Å away) move about 0.1 Å outwards, and its 2 nearest Mg (at first 2.01 to 2.09 Å away) move by 0.1 to 0.8 Å outwards. At a charge of 0, its 2 nearest Ge (at first 1.97 Å away) move about 0.05 Å inwards, and its 2 nearest Mg (at first 2.01 to 2.09 Å away) move about 0.05 Å outwards.", "These energies put the crystal 34 meV per atom above its competing phases of other formulas, so it is taken as level with them, which narrows the chemical potentials' range or fixes them.", "At a charge of +1 the defect can capture a hole from the valence-band top, which frees 3.08 eV. The atoms then move, by 2.5 amu^½ Å in mass-weighted distance, and give 1.39 eV to phonons, so the emission peaks at 1.68 eV. Of that relaxation, 0.39 eV is the correction for the cell's size, mostly for the ions' polarisation beyond it. The motion and its forces are only those within the cell. By the forces that set off that motion, the phonons' mean energy is 58 meV, and so the Huang–Rhys factor is 24. That makes the band 0.67 eV wide at half its height in the cold, and 0.74 eV at 300 K. The two states' parabolas cross 0.51 eV up, which is the classical barrier to capture without light. Any error in HSE06's gap passes into these energies. Stiff modes rule the phonons' mean energy, so the Huang–Rhys factor is a lower bound. The hole is taken from its band's edge, though by this method it first traps itself in this crystal, by 0.80 eV, which would lower the zero-phonon line by as much. In our tests in GaN, this method's emission peaks were 0.15 to 0.9 eV too low.", "O₂ is taken as no richer than at 1000 K and 1 bar, and all else is at 0 K. With the Fermi level less than 1.65 eV above the valence-band top its energy is below zero, so it would form until it had pushed the Fermi level back.", "The charge +1 is stable by only 0.05 eV, which is within this method's error, so it may not be stable at all. HSE06 often makes so wide a gap too narrow, by a few tenths of an eV or, in the widest, by over 2 eV, so levels may lie further from one edge or both than is given, and one just inside the true gap may be missed. The edges' error also passes into the formation energies of charged states, and of those with a shallow or localised carrier.", "The remaining notes are on the crystal's structure and ground state.", "The crystal lies 52 meV per atom above another structure of this formula, a measured one (COD 9010486) in space group Fd-3m."]}, "run_times": {"this_property": ["Our DFT code, r²SCAN single point (14 atoms, 72 k-points): 4 s on 4 vCPUs (AMD EPYC).", "Our DFT code, HSE06 single point with band energies (14 atoms, 48 k-points, bands at 2 k-points): 36 s on 16 vCPUs (AMD EPYC).", "Our DFT code, r²SCAN single point with band energies (14 atoms, 5×5×5 k-mesh, bands at 4 k-points): 5 s on 4 vCPUs (AMD EPYC).", "Our DFT code, r²SCAN DFPT Γ-point phonons, permittivity and Born charges with their ground state (14 atoms, 72 k-points, further k-points of its own for the field's response): 20 s on 16 vCPUs (AMD EPYC).", "pydefect, finite-size charge corrections, 16 runs: 2 to 3 s each on 4 vCPUs, summing to 44 s.", "Its runs, timed or not, include those on the perfect crystal, and any on an element, but not those behind its hull of competing phases."]}}